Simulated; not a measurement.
{"formula": "Ba4La3F17", "space_group": "P1", "property": "refractive index and optical absorption", "method": {"name": "r²SCAN by independent particles, moved to HSE06's gap, without excitons, local fields, phonons or spin–orbit coupling", "program": "dft", "known_error": "In our tests on 54 crystals with direct gaps over 1.2 eV, it missed the refractive index measured below the gap by 3% on average, while Abbe numbers were about a quarter too high, and absorption near the edge was often only half the measured."}, "notes": ["r²SCAN misplaces the f levels of La, so the transitions from or to them are unreliable.", "The onsets rest on HSE06's gap, which is too narrow in such halides, and leave out excitons, which lower a real edge and so take back part of that error. In our tests on five, that gap lay from 1.5 eV under the measured edge of absorption to 0.3 above it.", "The remaining notes are on the crystal's structure and ground state.", "The gap of a halide in r²SCAN is typically 25 to 35% too narrow, by our tests."], "caution": "Some of these results are doubtful; see the notes after them.", "structure": {"cell": {"a": 9.575, "b": 9.58, "c": 9.618, "alpha": 73.19, "beta": 72.69, "gamma": 72.92}, "sites": [["Ba", "1a", 0, 0, 0], ["Ba", "1a", 0.0385, 0.6337, 0.7905], ["Ba", "1a", 0.4296, 0.8388, 0.6953], ["Ba", "1a", 0.4717, 0.473, 0.4725], ["Ba", "1a", 0.6248, 0.7884, 0.0478], ["Ba", "1a", 0.6755, 0.4254, 0.8497], ["Ba", "1a", 0.7802, 0.0441, 0.6344], ["Ba", "1a", 0.8422, 0.6804, 0.425], ["La", "1a", 0.1157, 0.2763, 0.5822], ["La", "1a", 0.1969, 0.8938, 0.3498], ["La", "1a", 0.2624, 0.5638, 0.1227], ["La", "1a", 0.3387, 0.2129, 0.9074], ["La", "1a", 0.5791, 0.1249, 0.2713], ["La", "1a", 0.9097, 0.3534, 0.1942], ["F", "1a", 0.0092, 0.5758, 0.116], ["F", "1a", 0.0648, 0.2899, 0.9604], ["F", "1a", 0.0849, 0.7787, 0.2252], ["F", "1a", 0.1178, 0.0472, 0.5296], ["F", "1a", 0.1815, 0.4914, 0.3946], ["F", "1a", 0.1888, 0.762, 0.9057], ["F", "1a", 0.2053, 0.3045, 0.1642], ["F", "1a", 0.2261, 0.0891, 0.7778], ["F", "1a", 0.2441, 0.3903, 0.6911], ["F", "1a", 0.2735, 0.992, 0.0828], ["F", "1a", 0.2805, 0.7198, 0.5664], ["F", "1a", 0.3502, 0.4618, 0.9009], ["F", "1a", 0.3792, 0.6889, 0.2481], ["F", "1a", 0.3842, 0.199, 0.4781], ["F", "1a", 0.4348, 0.9413, 0.3254], ["F", "1a", 0.4749, 0.6575, 0.9536], ["F", "1a", 0.4844, 0.3915, 0.19], ["F", "1a", 0.518, -0.0018, 0.8255], ["F", "1a", 0.541, 0.149, 0.03], ["F", "1a", 0.5613, 0.2816, 0.7122], ["F", "1a", 0.5984, 0.5975, 0.5995], ["F", "1a", 0.6526, 0.9442, 0.4826], ["F", "1a", 0.6977, 0.2483, 0.3842], ["F", "1a", 0.7101, 0.566, 0.2821], ["F", "1a", 0.7242, 0.748, 0.7438], ["F", "1a", 0.7579, 0.9072, 0.1907], ["F", "1a", 0.7814, 0.2275, 0.0888], ["F", "1a", 0.8076, 0.5287, 0.9924], ["F", "1a", 0.8703, 0.8792, 0.8751], ["F", "1a", 0.8996, 0.1917, 0.7596], ["F", "1a", 0.9351, 0.4864, 0.6631], ["F", "1a", 0.9318, 0.3595, 0.4335], ["F", "1a", 0.9867, 0.0822, 0.2741], ["F", "1a", 0.9857, 0.8138, 0.5294]], "relaxed_in": "r²SCAN", "starting_structure": "a guess, made by putting other elements into another crystal's structure, and relaxing or resizing it with learned potentials"}, "values": {"refractive_index_at_long_wavelengths": 1.56, "electronic_permittivity": 2.42, "refractive_index_at_589_nm": 1.56, "birefringence_at_long_wavelengths": 0.001, "birefringence_at_589_nm": 0.001, "abbe_number": 93, "onset_of_direct_absorption_at_1_per_μm_eV": 9.09, "onset_above_band_gap_eV": 0.82, "onset_of_direct_absorption_at_10_per_μm_eV": 9.31, "direct_absorption_at_589_nm_per_μm": 0, "efficiency_of_an_ideal_solar_cell_0.5_μm_thick_by_direct_absorption_percent": 0.0}, "ground_state": {"method": "r²SCAN", "program": "dft", "energy_above_hull_meV_per_atom": 0, "magnetic_order": "none"}, "notes_on_the_results": {"notes": ["Every transition is moved up by 1.67 eV, which makes the least direct gap 8.28 eV, as in HSE06. That is also its band gap.", "The transition across r²SCAN's least direct gap, at Γ, is weak: its Kane energy 2|p|²/m is 0.02 eV, as a mean over polarisations. That is summed over the 2 transitions within about 0.03 eV of the lowest. The first transition at that point whose mean Kane energy is 1 eV or more lies 1.37 eV higher.", "Direct absorption that is under 1 per μm, but can still matter in a thick piece, begins at the least direct gap of 8.28 eV.", "Some polarisation reaches 1 per μm at 8.42 eV, but from 8.49 to 9.05 eV none does, and only at 9.15 eV do they all. The first polarisation lies at 51° from b and the last at 54° from c, 9° apart. In between, the strongest absorption falls back to 0.01 per μm, at 8.74 eV.", "Up to 15 eV, the mean ε₂, smoothed by 0.1 eV, has peaks of 1.1 at 9.8 eV and 4.1 at 12.4 eV.", "Spin–orbit coupling, which is left out, narrows the band gap by 0.06 eV, and may move the onsets by as much.", "A weaker band lies below the main absorption, and the onset at 1 per μm may be either's."]}, "run_times": {"this_property": ["HSE06 single point with band energies (48 atoms, 8 k-points, bands at 5 k-points): 2.9 min on 32 vCPUs (Intel Xeon).", "r²SCAN single point with independent-particle optics (48 atoms, 3×3×3 k-mesh, 486 bands, k·p interpolation between the k-points): 6.5 min on 16 vCPUs (Intel Xeon).", "r²SCAN single point with independent-particle optics (48 atoms, 3×3×3 k-mesh, 1 k-point for the optics, 228 empty bands): 2.8 min on 16 vCPUs (Intel Xeon).", "Together these used 4.0 vCPU-hours."]}}